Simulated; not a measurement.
{"formula": "ErPdSb", "space_group": "F-43m", "property": "relaxed structure and ground state", "method": {"name": "r²SCAN", "program": "our DFT code", "spin_orbit_shift_from": {"band gap": "r²SCAN+SOC in VASP"}, "in_general": "The crystal is relaxed with density functional theory in our DFT code, a plane-wave PAW code, using r²SCAN, a meta-GGA functional, with spin. DFT starts from a learned potential's guess (PET-MAD or PET-OMat) where that lies near the starting structure, and from the starting structure too where the guess goes far. A few collinear magnetic orders are tried wherever a moment survives, and the relaxation keeps the starting symmetry unless such an order lowers it. All this is at 0 K, for perfectly ordered crystals, without zero-point energy, spin–orbit coupling, a Hubbard U or long-range dispersion forces.", "caveats": ["Holding 4f in the core leaves false steps in formation energy. Beyond La's own error against measurement, our sesquioxides in plain r²SCAN are bound too weakly by 0.4 eV for each Pr, 0.25 for Nd and 0.1 for Sm, and too strongly by up to 0.1 for Tb to Er and 0.2 for Tm.", "The steps are smaller in alloys. The energy above competing phases mostly cancels these steps. A frozen 4f shell overstates the lanthanides' contraction. In our r²SCAN tests against measured cells, insulators' volumes were typically 2% too large with Pr or Nd and 1 to 2% too small with Dy to Tm, against 0.5% too large with Y, La or Lu.", "Our PAW files hold the 4f electrons of Er in the core, as those of a trivalent ion, so its 4f moments and levels are left out unless a method treats that shell by name."]}, "notes": ["Er is calculated as trivalent, with its 4f electrons held in the core, so their moment and levels are left out. Its PAW file is pslibrary's, regenerated by Quantum ESPRESSO 7.5's atomic code with an added f projector that was set by agreement with VASP.", "Holding 4f in the core leaves false steps in formation energy. Beyond La's own error against measurement, our sesquioxides in plain r²SCAN are bound too weakly by 0.4 eV for each Pr, 0.25 for Nd and 0.1 for Sm, and too strongly by up to 0.1 for Tb to Er and 0.2 for Tm. Gd's and Lu's, with 4f in the valence, are 0.15 and 0.2 too weak on that scale. The steps are smaller in alloys. The energy above competing phases mostly cancels these steps. A frozen 4f shell overstates the lanthanides' contraction. In our r²SCAN tests against measured cells, insulators' volumes were typically 2% too large with Pr or Nd and 1 to 2% too small with Dy to Tm, against 0.5% too large with Y, La or Lu."], "values": {"volume_Å3_per_atom": 23.07, "density_g_per_cm3": 9.49, "band_gap_eV": 0.27, "least_direct_gap_eV": 1.09, "band_gap_with_spin_orbit_eV": 0.21, "magnetic_order_without_4f_moments": "none"}, "structure": {"cell": {"a": 6.518}, "sites": [["Er", "4a", 0, 0, 0], ["Pd", "4c", 0.25, 0.25, 0.25], ["Sb", "4b", 0.5, 0.5, 0.5]], "relaxed_in": "r²SCAN", "starting_structure": "a calculated one from the Materials Project", "before_relaxation": {"space_group": "F-43m", "cell": {"a": 6.524}, "sites": [["Er", "4a", 0, 0, 0], ["Pd", "4c", 0.25, 0.25, 0.25], ["Sb", "4b", 0.5, 0.5, 0.5]]}}, "notes_on_the_results": {"notes": ["Relaxed ErPdSb: space group F-43m, 3 atoms in the primitive cell, 23.07 Å³ per atom, 9.49 g/cm³", "Neighbours: Er has 4 Pd at 2.82 Å and 6 Sb at 3.26 Å. Pd has 4 Sb at 2.82 Å and 4 Er at 2.82 Å. Sb has 4 Pd at 2.82 Å and 6 Er at 3.26 Å.", "Formation energy: −1.252 eV per atom, from hcp Er (space group P6_3/mmc), fcc Pd (space group Fm-3m, ferromagnetic in r²SCAN, unlike the real metal; the moments lower it by about 10 meV per atom) and rhombohedral Sb (space group R-3m).", "Magnetism: no moments survive from a start with parallel spins. Er's 4f moment is left out, since its 4f electrons are held in the core.", "Band gap (r²SCAN): 0.27 eV, indirect, from Γ to X. The least direct gap is 1.09 eV, at a point near k = (0.08, 0.03, 0). Here k is in the reciprocal axes of the conventional cell.", "Band gap in VASP's r²SCAN, with spin–orbit coupling: 0.21 eV, against 0.28 eV without it. The same change would take the gap in our DFT code's r²SCAN to 0.21 eV, and its least direct gap to 1.01.", "In VASP's r²SCAN the coupling raises the formation energy by 0.006 eV per atom, which would take the value in our DFT code's r²SCAN to −1.246."]}, "run_times": {"this_calculation": ["Our DFT code, r²SCAN single point, 4 runs (3 atoms): from 5 s (6×6×6 k-mesh, light settings) to 7 s (5×5×5 k-mesh, spin-polarised) on 4 vCPUs (AMD EPYC), summing to 24 s.", "Our DFT code, r²SCAN relaxation (3 atoms, 7×7×7 k-mesh, 4 steps): 6 s on 4 vCPUs (AMD EPYC).", "Our DFT code, r²SCAN single point with band energies, 6 runs (3 atoms, 7×7×7 k-mesh): from 5 s (bands at 72 k-points) to 7 s (bands at 15 k-points) on 4 vCPUs (AMD EPYC), summing to 37 s."]}}